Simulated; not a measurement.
{"formula": "Cu3AuZn2", "space_group": "C2/c", "property": "electric field gradients and quadrupole couplings", "method": {"name": "r²SCAN", "program": "dft", "known_error": "These runs use's own PAW data, which differ from the ground state's."}, "notes": ["The gradients are for atoms at rest. Vzz is the tensor's principal value of largest size. A coupling is the size of eQVzz/h, for the isotope's tabulated quadrupole moment Q (Stone, IAEA, INDC(NDS)-0833, 2021). A site's number counts its element's sites in the structure's order.", "Spin–orbit coupling is left out, which can move the gradients at and beside Au. In our tests it moved some heavy elements' by next to nothing, and Bi's in Bi₂Se₃ by over half."], "caution": "Some of these results are doubtful; see the notes after them.", "values": {"sites": {"Cu1": {"Vzz_1e21_V_per_m2": -1.37, "asymmetry": 0.88, "isotope": "63Cu", "quadrupole_coupling_size_MHz": 7.27, "highest_NQR_line_MHz": 4.07}, "Cu2": {"Vzz_1e21_V_per_m2": -1.21, "asymmetry": 0.44, "isotope": "63Cu", "quadrupole_coupling_size_MHz": 6.42, "highest_NQR_line_MHz": 3.31}, "Au": {"Vzz_1e21_V_per_m2": 9.4, "asymmetry": 0.05, "Vzz_axis": "at 90° to its shortest bond (to Cu)", "isotope": "197Au", "quadrupole_coupling_size_MHz": 124, "highest_NQR_line_MHz": 62.2}, "Zn": {"Vzz_1e21_V_per_m2": -0.71, "asymmetry": 0.84, "isotope": "67Zn", "quadrupole_coupling_size_MHz": 2.09, "highest_NQR_line_MHz": 0.568}}}, "structure": {"cell": {"a": 6.765, "b": 7.372, "c": 6.571, "beta": 100.66}, "sites": [["Cu", "4e", 0, 0.0795, 0.25], ["Cu", "8f", 0.2288, 0.0884, 0.9992], ["Au", "4e", 0, 0.4227, 0.25], ["Zn", "8f", 0.1255, 0.2409, 0.627]], "relaxed_in": "r²SCAN", "starting_structure": "a calculated one from the Alexandria database"}, "ground_state": {"method": "r²SCAN", "program": "dft", "energy_above_hull_meV_per_atom": 87, "magnetic_order": "none"}, "notes_on_the_results": {"notes": ["At Au, a coarser mesh of k-points changes the gradient by 7%.", "By Löwdin's projections in the DFT code, Au's d orbitals hold 9.77 electrons, and dxy + dx²−y² − (dxz + dyz)/2 − dz² is −0.02, with z along the axis of Vzz. These counts move charge from anions to cations, so they compare only between sites with like neighbours, and to about 0.03 electron. A positive imbalance makes Vzz more positive, but uneven p orbitals, which aren't counted, often outweigh it.", "The gradient at Au is less sure than the known error says. Those of linear gold(I) were 11 to 38% too small, and those of square-planar gold(III) up to 1.9 mm/s off, most of all where the measured one is near zero.", "At Cu1, Cu2 and Zn, a coarser mesh of k-points may change the gradient by up to a quarter, or by 0.04 × 10²¹ V/m² where it is small.", "Where the asymmetry is near 1, Vzz's sign and axis say little."]}, "run_times": {"this_property": ["r²SCAN single point with electric field gradients (12 atoms, 1,200 k-points): 50 s on 16 vCPUs (Intel Xeon).", "r²SCAN single point with electric field gradients on a coarser k-mesh as a check (12 atoms, 600 k-points): 50 s on 4 vCPUs (Intel Xeon).", "r²SCAN single point (12 atoms, 600 k-points): 45 s on 16 vCPUs (Intel Xeon).", "Together these used 29 vCPU-minutes."]}}